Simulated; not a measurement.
{"formula": "AgAlSiSe4", "space_group": "I-4", "property": "point defect", "of": {"defect": "Ti on Al's site"}, "method": {"name": "HSE06 supercell at one k-point, with the atoms held where r²SCAN+rVV10 left them after a search in PBEsol, and corrected for its size", "program": "VASP 6.6.1, with our DFT code for the band gap and the permittivities, and pydefect 0.10.1 for the correction", "known_error": "Twelve levels of V to Ni in five semiconductors, none an oxide or halide, lay 0.2 eV too near the valence band on average and up to 0.75."}, "notes": ["Charges from +1 to −3 were calculated, in a supercell of 56 atoms whose images lie 11.5 Å apart. There, at one mean-value k-point, away from Γ, VASP relaxed 16 defect structures with PBEsol, and then, with r²SCAN+rVV10, the best at each charge that the defect held. A relaxation stops, often at its first step in the second functional, once it is predicted to gain under 4 meV more in the first or 8 meV in the second, and that gain is counted. One that runs out of steps may have up to 50 meV left. The size correction (after Kumagai and Oba) uses a static permittivity of 8.5 to 8.7 by axis.", "Where Ti has a partly filled d or f shell, its levels are less sure, since its structures and spins come from semilocal functionals, and a hybrid too can misplace such a shell.", "Each charge's spin was chosen at a k-point that splits degenerate levels, and in PBEsol unless another came close there, so a higher one may be the true one. Only the nearest neighbours are listed, so longer bonds may be left out.", "The remaining notes are on the crystal's structure and ground state.", "r²SCAN+rVV10 puts Cu's and Ag's filled d levels too high, so such a compound's gap is typically 0.6 to 1.1 eV too narrow, and can close."], "caution": "Some of these results are doubtful; see the notes after them.", "values": {"host_band_gap_eV": 2.94, "stable_charges": [1, 0, -1], "transition_levels": [{"charges": "+1/0", "above_valence_band_eV": 0.65, "below_conduction_band_eV": 2.28}, {"charges": "0/-1", "above_valence_band_eV": 1.97, "below_conduction_band_eV": 0.97}]}, "structure": {"cell": {"a": 5.766, "c": 10.184}, "sites": [["Ag", "2a", 0, 0, 0], ["Al", "2c", 0, 0.5, 0.25], ["Si", "2b", 0, 0, 0.5], ["Se", "8g", 0.2166, 0.2304, 0.6354]], "relaxed_in": "r²SCAN+rVV10", "starting_structure": "a guess, made by putting other elements into a structure that a learned potential had relaxed, and scaling its cell"}, "ground_state": {"method": "r²SCAN+rVV10", "program": "our DFT code", "energy_above_hull_meV_per_atom": 0, "magnetic_order": "none"}, "notes_on_the_results": {"notes": ["VASP then ran HSE06 on three of the defect's structures and on the perfect cell, with the atoms held. Those are the states that were stable in r²SCAN or might become so, with any other spin that lay lowest in PBEsol but that neither of the two could hold, and the hybrid hasn't tested any other charge. The valence-band top is the perfect cell's highest level, moved by r²SCAN's step from its k-point to the true top, and the gap of 2.9 eV is HSE06's by our DFT code.", "As the Fermi level rises through the gap, the defect's charge goes from +1 to 0, then −1. (+1/0) lies 0.65 eV above the valence-band top and 2.28 eV below the conduction-band bottom. (0/−1) lies 1.97 eV above the valence-band top and 0.97 eV below the conduction-band bottom.", "Counting from the valence-band top, the study from r²SCAN+rVV10's energies, in the same gap, has (+1/0) at 1.03 eV; (0/−1) at 2.10 eV.", "At a charge of +1, it has 4 Se at 2.43 Å, where Al had 4 Se at 2.41 Å. At a charge of 0, with one unpaired electron and 88% of the atoms' spin on one Ti, it has 4 Se at 2.48 Å, where Al had 4 Se at 2.41 Å. At a charge of −1, with two unpaired electrons and 92% of the atoms' spin on one Ti, it has 4 Se at 2.56 Å, where Al had 4 Se at 2.41 Å.", "HSE06 often makes so wide a gap too narrow, by a few tenths of an eV or, in the widest, by over 2 eV, so levels may lie further from one edge or both than is given, and one just inside the true gap may be missed."]}, "run_times": {"this_property": ["Our DFT code, r²SCAN single point, 2 runs (7 atoms): 13 s (245 k-points) and 14 s (4×4×4 k-mesh) on 4 vCPUs (AMD EPYC).", "Our DFT code, r²SCAN single point with band energies, 2 runs (7 atoms, 4×4×4 k-mesh): 12 s (bands at 19 k-points) and 20 s (bands at 63 k-points) on 4 vCPUs (AMD EPYC).", "Our DFT code, HSE06 single point with band energies (7 atoms, 4×4×4 k-mesh, bands at 4 k-points): 25 s on 16 vCPUs (AMD EPYC).", "Our DFT code, r²SCAN single point with band energies (7 atoms, 5×5×5 k-mesh, bands at 4 k-points): 6 s on 4 vCPUs (AMD EPYC).", "Our DFT code, r²SCAN DFPT Γ-point phonons, permittivity and Born charges with their ground state (7 atoms, 5×5×5 k-mesh, further k-points of its own for the field's response): 29 s on 16 vCPUs (Intel Xeon).", "pydefect, finite-size charge corrections, 20 runs: 2 to 3 s each on 4 vCPUs, summing to 43 s.", "Its runs, timed or not, include those on the perfect crystal, and the semilocal search for the defect's structures."]}}